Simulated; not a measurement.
{"formula": "Nb3CrGa2C2", "space_group": "P3m1", "property": "Bader charges", "method": {"name": "r²SCAN, with Bader's analysis of the density", "program": "our DFT code", "known_error": "In our tests on over 100 crystals, our DFT code's and VASP's mean charges of an element differed by 0.01 e in the median, and by about 0.3 e at most, in perchlorates, where our DFT code's match a calculation with all the electrons."}, "notes": ["Sites are numbered by element in the order of the structure's list, and are given only where an element's atoms differ by 0.05 e or more.", "A Bader charge is not an oxidation state: in a salt it's usually smaller, and in an alloy it also counts how the atoms share the space.", "Our own script averages the atoms' charges, and gives any maximum of the density on a bond between two like atoms of a non-metal or metalloid to those atoms.", "Electrons between the atoms, as in an electride, count as an atom's unless the density has a maximum there.", "The remaining notes are on the crystal's structure and ground state.", "r²SCAN puts the magnetic metals Cr, Fe and Co too low in energy beside many of their compounds, so one that has been made can seem unstable, most of all where that element is among its competing phases.", "r²SCAN can give a metal moments that are too large, or that the real one lacks, and can choose the wrong order."], "caution": "The crystal's structure or ground state is in some doubt; see the notes after the results.", "values": {"mean_charges_e": {"Nb": 1.25, "Cr": 1.06, "Ga": -0.62, "C": -1.78}, "charges_of_unlike_sites_e": {"Ga1": -0.57, "Ga2": -0.67, "C1": -1.85, "C2": -1.72}, "mean_basin_volumes_Å3": {"Nb": 13.7, "Cr": 10.1, "Ga": 19.1, "C": 10.9}}, "structure": {"cell": {"a": 3.097, "c": 13.391}, "sites": [["Nb", "1a", 0, 0, 0], ["Nb", "1a", 0, 0, 0.327], ["Nb", "1b", "1/3", "2/3", 0.5118], ["Cr", "1b", "1/3", "2/3", 0.8324], ["Ga", "1a", 0, 0, 0.6768], ["Ga", "1b", "1/3", "2/3", 0.163], ["C", "1c", "2/3", "1/3", 0.4199], ["C", "1c", "2/3", "1/3", 0.9019]], "relaxed_in": "r²SCAN", "starting_structure": "a calculated one from the Open Quantum Materials Database"}, "ground_state": {"method": "r²SCAN", "program": "our DFT code", "energy_above_hull_meV_per_atom": 55, "magnetic_order": "ferromagnetic", "kind_of_order_is_decided_in_this_method": false}, "notes_on_the_results": {"notes": ["The remaining notes are on the crystal's structure and ground state.", "The magnetic order is undecided, since the lowest states are too close to rank with confidence."]}, "run_times": {"this_property": ["Our DFT code, r²SCAN single point with Bader charges (8 atoms, 1,024 k-points, spin-polarised): 33 s on 16 vCPUs (AMD EPYC)."]}}